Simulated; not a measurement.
{"formula": "CeRu3Si2", "space_group": "P6/mmm", "property": "electric field gradients and quadrupole couplings", "method": {"name": "r²SCAN", "program": "dft", "known_error": "In our tests on 74 crystals, none a known magnet or with a U, 83 quadrupole couplings lay typically 10% from the measured ones, but small ones can be far off, and in four salts with nearly degenerate d orbitals Fe's Mössbauer splittings were mostly 1.6 to 3 times too large."}, "notes": ["The gradients are for atoms at rest. Vzz is the tensor's principal value of largest size. A coupling is the size of eQVzz/h, for the isotope's tabulated quadrupole moment Q (Stone, IAEA, INDC(NDS)-0833, 2021).", "Spin–orbit coupling is left out, which can move the gradients at and beside Ce. In our tests it moved some heavy elements' by next to nothing, and Bi's in Bi₂Se₃ by over half.", "The gradients are those of the magnetic state, whose order, uneven filling of the orbitals or slight distortion can give a site a gradient or an asymmetry that the structure's symmetry forbids. Where it makes a site's atoms differ, the largest is given. An NQR line leaves out the hyperfine field of that order, which would split it.", "The remaining notes are on the crystal's structure and ground state.", "r²SCAN leaves the 4f electron of trivalent Ce at the Fermi level, which can make an insulator a metal. A partly filled 4f shell has several states in r²SCAN, and a calculation can end in one that is up to 0.1 eV per atom above the lowest.", "r²SCAN can give a metal moments that are too large, or that the real one lacks, and can choose the wrong order."], "caution": "Some of these results are doubtful; see the notes after them.", "values": {"sites": {"Ce": {"Vzz_1e21_V_per_m2": null}, "Ru": {"Vzz_1e21_V_per_m2": 8.78, "asymmetry": 0.22, "Vzz_axis": "along c", "isotope": "101Ru", "quadrupole_coupling_size_MHz": 97.6, "highest_NQR_line_MHz": 29.0}, "Si": {"Vzz_1e21_V_per_m2": -2.2, "asymmetry": 0.0}}}, "structure": {"cell": {"a": 5.696, "c": 3.469}, "sites": [["Ce", "1a", 0, 0, 0], ["Ru", "3g", 0.5, 0, 0.5], ["Si", "2c", "1/3", "2/3", 0]], "relaxed_in": "r²SCAN", "starting_structure": "a calculated one from the Materials Project"}, "ground_state": {"method": "r²SCAN", "program": "dft", "energy_above_hull_meV_per_atom": 93, "magnetic_order": "ferromagnetic", "kind_of_order_is_decided_in_this_method": false}, "notes_on_the_results": {"notes": ["In 10²¹ V/m², Vzz comes out as +15.5 (asymmetry 0.00) at Ce. That isn't given as a value, since the f shell may be partly filled, and this calculation can't be relied on for which of its orbitals are filled.", "By Löwdin's projections, Ru's d orbitals hold 7.52 electrons, and dxy + dx²−y² − (dxz + dyz)/2 − dz² is +0.02, with z along the axis of Vzz. These counts move charge from anions to cations, so they compare only between sites with like neighbours, and to about 0.03 electron. A positive imbalance makes Vzz more positive, but uneven p orbitals, which aren't counted, often outweigh it.", "At Si, a coarser mesh of k-points may change the gradient by up to a quarter, or by 0.04 × 10²¹ V/m² where it is small.", "The remaining notes are on the crystal's structure and ground state.", "The magnetic order is undecided, since the lowest states are too close to rank with confidence."]}, "run_times": {"this_property": ["r²SCAN single point with electric field gradients (6 atoms, 5,400 k-points, spin-polarised): 1.9 min on 16 vCPUs (AMD EPYC).", "r²SCAN single point with electric field gradients (6 atoms, 2,178 k-points, spin-polarised): 2.7 min on 4 vCPUs (AMD EPYC).", "r²SCAN single point (6 atoms, 1,600 k-points, spin-polarised): 2.2 min on 4 vCPUs (AMD EPYC).", "Together these used 50 vCPU-minutes."]}}